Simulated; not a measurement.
{"formula": "Ca4N2Te", "space_group": "Cmcm", "property": "relaxed structure and formation energy", "method": {"name": "r²SCAN", "program": "dft", "known_error": "On compounds other than oxides and halides in our tests, it missed measured formation enthalpies by 0.06 eV per atom and volumes by 1.6% on average. Its competing phases and elements may have used any of our builds. Put on one zero, their energies agreed within 0.13 meV per atom in nine of ten, but about one magnetic run in fifty ended in another state."}, "notes": ["A learned potential took the relaxation's first steps, and DFT finished it. No distortion of lower symmetry was looked for, except any that an order of spins or orbitals brings, so the crystal may be unstable against one.", "The values with spin–orbit coupling rest on a further run, with no atom moved. All the others leave it out.", "The hull is built from a list of measured and predicted phases of these elements, in the same method. Most of those were relaxed by a learned potential and then loosely by DFT, which in a few left the potential's cell as it was.", "A label such as Ca1 counts that element's sites, in the structure's order.", "The formation energy is relative to fcc Ca, N₂ molecules and trigonal Te.", "Our list of phases has no other structure of this formula, so none was compared."], "caution": "Some of these results are doubtful; see the notes after them.", "structure": {"cell": {"a": 3.84, "b": 12.385, "c": 12.521}, "sites": [["Ca", "4a", 0, 0, 0], ["Ca", "4c", 0, 0.4212, 0.25], ["Ca", "8f", 0, 0.2596, 0.5946], ["N", "8f", 0, 0.3607, 0.0674], ["Te", "4c", 0, 0.1109, 0.25]], "relaxed_in": "r²SCAN", "before_relaxation": {"source": "a calculated one from the Alexandria database", "space_group": "Cmcm", "cell": {"a": 3.842, "b": 12.497, "c": 12.603}, "sites": [["Ca", "4a", 0, 0, 0], ["Ca", "4c", 0, 0.4216, 0.25], ["Ca", "8f", 0, 0.2594, 0.5949], ["N", "8f", 0, 0.3608, 0.0673], ["Te", "4c", 0, 0.1111, 0.25]]}}, "values": {"formation_energy_eV_per_atom": -1.164, "energy_above_hull_meV_per_atom": 103, "cohesive_energy_eV_per_atom": 4.05, "band_gap_eV": 1.08, "gap_is_direct": false, "least_direct_gap_eV": 1.21, "density_g_per_cm3": 3.52, "volume_Å3_per_atom": 21.27, "magnetic_order": "none", "formation_energy_with_spin_orbit_eV_per_atom": -1.162, "band_gap_with_spin_orbit_eV": 1.07, "least_direct_gap_with_spin_orbit_eV": 1.2, "dimensions_of_bonding": 3, "is_polar": false, "nearest_neighbours_Å": {"Ca–N": 2.38, "Ca–Te": 3.03}, "neighbours": {"Ca1": "4 N at 2.72 Å, 2 Te at 3.42 Å and 2 Ca at 3.43 Å [CaN₄Te₂ octahedron]", "Ca2": "2 N at 2.41 Å (144° apart) and 2 Te at 3.03 Å [CaN₂Te₂, with angles of 79, 104 and 144°; 1 more Te at 3.84 Å]", "Ca3": "3 N (1 at 2.38 and 2 at 2.45 Å), 2 Ca at 3.06 Å and 2 Te at 3.17 Å", "N": "6 Ca at 2.38 to 2.72 Å", "Te": "8 Ca (2 at 3.03, 4 at 3.17 and 2 at 3.42 Å)"}, "lowest_mixture_of_other_formulas": [{"formula": "Ca6N2Te3", "space_group": "R-3c", "share_of_atoms": 0.524, "formation_energy_eV_per_atom": -1.554, "structure_is_from": "the Materials Project"}, {"formula": "Ca3N2", "space_group": "Ia-3", "share_of_atoms": 0.476, "formation_energy_eV_per_atom": -0.953, "structure_is_from": "the Materials Project"}], "energy_above_that_mixture_meV_per_atom": 103}, "notes_on_the_results": {"notes": ["Through its 4 N and 2 Te, Ca1 shares edges with 12 Ca, and corners with 10 Ca (Ca–N/Te–Ca 133 to 169°). Through its 2 N and 2 Te, Ca2 shares edges with 6 Ca, and corners with 12 Ca (Ca–N/Te–Ca 79 to 166°). Through its 3 N and 2 Te, Ca3 shares edges with 9 Ca, and corners with 11 Ca (Ca–N/Te–Ca 93 to 169°).", "No moments survive from a start with parallel spins.", "The band gap is indirect, from the zone-boundary point k = (0, 1, 0) to Γ. The least direct gap lies at Γ. Here k is in the reciprocal axes of the conventional cell.", "Without spin–orbit coupling, a narrow gap in r²SCAN of a compound of Sb, Te, Hg or Tl can be too wide as well as too narrow."]}, "run_times": {"relaxation_and_ground_state": ["The learned potential PET-MAD, first guess at the structure, which DFT may not use (14 atoms): 12 s on 4 vCPUs (AMD EPYC).", "r²SCAN single point, 3 runs (14 atoms): from 9 s (24 k-points) to 22 s (180 k-points) on 4 vCPUs (AMD EPYC), summing to 49 s.", "r²SCAN relaxation (14 atoms, 40 k-points, 5 steps): 16 s on 4 vCPUs (AMD EPYC).", "r²SCAN single point with band energies (14 atoms, 40 k-points, bands at 50 k-points): 8 s on 16 vCPUs (AMD EPYC).", "r²SCAN single point with band energies (14 atoms, 40 k-points, bands at 8 k-points): 12 s on 4 vCPUs (AMD EPYC).", "r²SCAN+SOC single point with band energies (14 atoms, 24 k-points, bands at 9 k-points): 11 s on 16 vCPUs (AMD EPYC).", "Together these used 11 vCPU-minutes."]}}